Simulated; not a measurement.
{"formula": "BaPt2In3", "space_group": "C2/m", "property": "orbital make-up of the electronic states", "method": {"name": "r²SCAN, with Löwdin's projections of the states", "program": "our DFT code", "known_error": "In our tests on 61 crystals, our DFT code and VASP agreed within 0.05 eV on a centre and 1 point on a share nine times in ten, but another choice of orbitals often changes a share by 10 to 60% of itself, and typically moves a centre by 0.1 eV, or by 0.3 for an early metal's d and 0.7 for a metal's p."}, "notes": ["Our DFT code projects the states on free atoms' orbitals, made orthogonal by Löwdin's method, and our own script averages over energy, so counts and shares are approximate.", "A shell's centre is the mean energy of the middle 80% of its filled states, over all its element's atoms, and its marks are the means around their 10% and 90% points. Its count includes its share of the bonds, so a formally empty shell has one too.", "Energies are from the Fermi level, and states are counted down to −12 eV, or −17 for Ba 5p, In 5s and In 5p. A shell may have gaps between its marks, so its centre is a mean and needn't be a level. Weight in a distant band can pull a mark far out, and the centre too.", "Densities of states are of both spins, and are converged to about 5%, except beside narrow peaks and in dips. Those at the Fermi level are averaged over about 0.1 eV, so beside a steep edge they take in its tail.", "The rest of the states lies in shells that aren't named, such as most elements' outer s, or in no orbital, as between the atoms. Most metals' empty p shells aren't projected on, so their neighbours' counts and shares take in part of that weight.", "The empty d shell of Ba is projected on for the shares, and not for the counts.", "The d shell of Ba is wide enough to take in part of the neighbours' states, so its weight at the Fermi level can be too high.", "These states are calculated without spin–orbit coupling, which would split Ba 5p, In 5p and Pt 5d."], "structure": {"cell": {"a": 17.918, "b": 4.546, "c": 11.235, "beta": 108.95}, "sites": [["Ba", "2a", 0, 0, 0], ["Ba", "4i", 0.1593, 0, 0.7083], ["Pt", "4i", 0.1982, 0, 0.1279], ["Pt", "4i", 0.3636, 0, 0.5576], ["Pt", "4i", 0.4768, 0, 0.2234], ["In", "2d", 0, 0.5, 0.5], ["In", "4i", 0.043, 0, 0.3517], ["In", "4i", 0.2179, 0, 0.3924], ["In", "4i", 0.3289, 0, 0.0389], ["In", "4i", 0.3699, 0, 0.7997]], "relaxed_in": "r²SCAN", "starting_structure": "a calculated one from the Alexandria database"}, "values": {"filled_shells": {"Ba 5p": {"electrons_per_atom": 5.9, "centre_eV": -13.5, "lower_mark_eV": -13.6, "upper_mark_eV": -12.7}, "Pt 5d": {"electrons_per_atom": 9.1, "centre_eV": -3.06, "lower_mark_eV": -4.5, "upper_mark_eV": -1.9}, "In 5s": {"electrons_per_atom": 1.2, "centre_eV": -5.74, "lower_mark_eV": -8.5, "upper_mark_eV": -1.4}, "In 5p": {"electrons_per_atom": 2.2, "centre_eV": -3.19, "lower_mark_eV": -7.8, "upper_mark_eV": -0.4}}, "states_at_the_fermi_level_per_eV_per_atom": 0.39, "mean_states_per_eV_per_atom_in_ranges_from_the_fermi_level": {"−1.5 to 0 eV": 0.45, "−0.3 to 0 eV": 0.45, "0 to 0.3 eV": 0.41, "0 to 1.5 eV": 0.4}, "shares_at_the_fermi_level_percent": {"In 5p": 49, "Pt 5d": 19, "Ba 5d": 17, "In 5s": 7, "the rest": 9}, "states_at_the_fermi_level_per_eV_per_atom_of_its_element": {"Ba 5d": 0.38, "Pt 5d": 0.21, "In 5s": 0.057, "In 5p": 0.37}}, "ground_state": {"method": "r²SCAN", "program": "our DFT code", "energy_above_hull_meV_per_atom": 47, "magnetic_order": "none"}, "notes_on_the_results": {"notes": ["Within 1.5 eV of the Fermi level the density of states, per eV and atom and averaged over about 0.1 eV, is highest (0.53) at −0.60 eV. Within 1.5 eV of the Fermi level it is lowest (0.29) at the upper end of that range."]}, "run_times": {"this_property": ["Our DFT code, r²SCAN single point with density of states, 2 runs (18 atoms, 256 k-points, 1,575-point k-mesh for the density of states): 2.2 to 2.7 min each on 16 vCPUs (AMD EPYC).", "Of these, the runs added for the analysis of the shells (methods run: r²SCAN) used 43 vCPU-minutes.", "Of these, the runs added for the analysis of the Fermi level (methods run: r²SCAN) used 36 vCPU-minutes.", "A calculation may also rest on runs that weren't added for it."]}}